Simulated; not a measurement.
{"formula": "Tl2TiCl5", "space_group": "Pmmm", "property": "Bader charges", "method": {"name": "r²SCAN+U+rVV10 (U = 1.4 eV on Ti), with Bader's analysis of the density", "program": "our DFT code", "known_error": "In our tests on over 100 crystals, our DFT code's and VASP's mean charges of an element differed by 0.01 e in the median, and by about 0.3 e at most, in perchlorates, where our DFT code's match a calculation with all the electrons."}, "notes": ["A Bader charge is not an oxidation state: in a salt it's usually smaller, and in an alloy it also counts how the atoms share the space.", "Our own script averages the atoms' charges, and gives any maximum of the density on a bond between two like atoms of a non-metal or metalloid to those atoms.", "The values leave out spin–orbit coupling.", "The remaining notes are on the crystal's structure and ground state.", "In our tests on five chlorides and bromides, the gap in r²SCAN with a U was up to 1.5 eV too narrow.", "r²SCAN+U+rVV10 can choose the wrong magnetic order, or give one to a crystal that really has none.", "A U can give moments to a compound with one d electron that really has none, as it does the metal SrVO₃, and VO₂, whose ions really pair.", "With a U, an order of the d orbitals can distort a crystal far more than it really does."], "values": {"mean_charges_e": {"Tl": 0.8, "Ti": 1.92, "Cl": -0.7}, "mean_basin_volumes_Å3": {"Tl": 32.0, "Ti": 9.2, "Cl": 29.1}}, "structure": {"cell": {"a": 4.826, "b": 6.893, "c": 6.955}, "sites": [["Tl", "1a", 0, 0, 0], ["Tl", "1g", 0, 0.5, 0.5], ["Ti", "1d", 0.5, 0, 0.5], ["Cl", "1c", 0, 0, 0.5], ["Cl", "4v", 0.5, 0.2448, 0.2533]], "relaxed_in": "r²SCAN+U+rVV10 (U = 1.4 eV on Ti)", "starting_structure": "a calculated one, made by putting other elements into a structure from the Materials Project or the Crystallography Open Database and relaxing it with the learned potential PET-OMat"}, "ground_state": {"method": "r²SCAN+U+rVV10", "program": "our DFT code", "energy_above_hull_meV_per_atom": 35, "magnetic_order": "antiferromagnetic"}, "notes_on_the_results": {"notes": ["The basins leave out 5% of the cell, where the density is under 0.001 electrons per bohr³.", "The remaining notes are on the crystal's structure and ground state.", "The crystal's structure is within 0.1 Å of space group P4/mmm.", "The crystal's relaxation began in space group P4/mmm with 8 atoms in the primitive cell, and didn't keep that symmetry."]}, "run_times": {"this_property": ["Our DFT code, r²SCAN+U+rVV10 single point with Bader charges (16 atoms, 105 k-points, spin-polarised): 33 s on 16 vCPUs (Intel Xeon)."]}}